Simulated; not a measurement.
{"formula": "Nd2Mo4O15", "space_group": "P-1", "property": "band gap", "method": {"name": "HSE06, without phonons or spin–orbit coupling", "program": "our DFT code"}, "notes": ["HSE06's band edges were sought on its k-mesh, at points where the ground state's bands lie at or near their edges, and where its own levels pointed to a narrower gap. So a place that symmetry doesn't fix is usually taken from those bands, and is only rough.", "Real 4f levels can lie within the gap, and absorb light below it.", "Coordinates of k are in the reciprocal axes of the conventional cell.", "The remaining notes are on the crystal's structure and ground state.", "A real form can lie above another if it is made at high pressure or temperature. DFT can also misrank two forms, as r²SCAN puts rutile above anatase, and hcp Co above bcc.", "Nd is calculated as trivalent, with its 4f electrons held in the core, so their moment and levels are left out. Its PAW file is pslibrary's, regenerated with an added f projector that was set by agreement with VASP."], "values": {"band_gap_eV": 4.52, "gap_type": "indirect, but nearly direct", "valence_top_at": "near k = (0.53, 0.16, 0.42)", "conduction_bottom_at": "zone-boundary point k = (0.5, 0.5, 0.5)", "least_direct_gap_eV": 4.54, "least_direct_gap_at": "near k = (0.53, 0.16, 0.42)"}, "structure": {"cell": {"a": 7.333, "b": 7.541, "c": 11.859, "alpha": 88.64, "beta": 83.11, "gamma": 84.77}, "sites": [["Nd", "2i", 0.1784, 0.0934, 0.223], ["Nd", "2i", 0.2616, 0.5944, 0.778], ["Mo", "2i", 0.0644, 0.7538, 0.4758], ["Mo", "2i", 0.2224, 0.5774, 0.1277], ["Mo", "2i", 0.2705, 0.0793, 0.8719], ["Mo", "2i", 0.4094, 0.3295, 0.4645], ["O", "2i", 0.0722, 0.4085, 0.1803], ["O", "2i", 0.0848, 0.7398, 0.6229], ["O", "2i", 0.1244, 0.9531, 0.4067], ["O", "2i", 0.1487, 0.9103, 0.8148], ["O", "2i", 0.1556, 0.7863, 0.1893], ["O", "2i", 0.1715, 0.2796, 0.5483], ["O", "2i", 0.2012, 0.1032, 0.0173], ["O", "2i", 0.2004, 0.5745, 0.4127], ["O", "2i", 0.2163, 0.6042, 0.9814], ["O", "2i", 0.232, 0.2881, 0.8051], ["O", "2i", 0.3787, 0.2409, 0.3323], ["O", "2i", 0.417, 0.5129, 0.5963], ["O", "2i", 0.4465, 0.5009, 0.1533], ["O", "2i", 0.453, 0.8295, 0.4776], ["O", "2i", 0.4949, -0.0052, 0.1508]], "relaxed_in": "r²SCAN", "starting_structure": "a measured one from the Crystallography Open Database"}, "ground_state": {"method": "r²SCAN", "program": "our DFT code", "energy_above_hull_meV_per_atom": 11, "band_gap_eV": 3.42, "magnetic_order_without_4f_moments": "none"}, "notes_on_the_results": {"notes": ["At their nearest, the two edges' k-points lie 0.29 Å⁻¹ apart.", "The remaining notes are on the crystal's structure and ground state.", "The crystal lies 11 meV per atom above another structure of this formula, a measured one (COD 1535931) in space group P-1 too but with its atoms arranged differently."], "on_the_method": {"known_error": "In our tests on 35 oxides of early transition metals to which it gave over 4 eV, HSE06's gap was always wider than the measured one, mostly an edge of absorption, by 1.0 eV on average."}}, "run_times": {"this_property": ["Our DFT code, HSE06 single point with band energies (42 atoms, 12 k-points, bands at 8 k-points): 14 min on 32 vCPUs (Intel Xeon)."]}}